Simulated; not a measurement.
{"material": "amorphous Al₅₄Hf₄₆ oxynitride with 14% N", "family": "amorphous high-κ oxides", "design": {"base": "Hf", "second": "Al", "second_percent": 54, "third": null, "third_percent": 0, "fourth": null, "fourth_percent": 0, "nitrogen": 14}, "nominal_atomic_percent": {"Al": 20.64, "Hf": 17.58, "N": 8.65, "O": 53.14}, "method": "One cell of this glass, which learned potentials quenched from the melt and DFT then relaxed. One cell's values scatter about the glass's. Springs kept the hot anions from pairing. So fast a quench leaves more disorder than a real glass has, and the composition may really crystallise or unmix. VASP then calculated the cells in r²SCAN+rVV10 at one k-point, without spin. A cell counts as relaxed if no force is over 0.15 eV/Å. A learned potential proposes how the ions follow a strain or a field, and directions in which it slides are pinned. That can leave one cell's modulus a fifth too high. The moduli are Voigt's averages, an upper bound. Neighbours are counted within 1.32 times the cation's usual distance to its three nearest anions, and their means are over the cations. The mean bond length averages each kind of bond's median. The formation energy is from the elements' crystals and molecules, whose runs had their own cutoff and k-meshes, with no correction. The electrons' responses are plain r²SCAN's. The spectrum is of independent electrons on a finer mesh, with the empty bands raised by HSE06's shift. Tauc's line is fitted where α is 30,000 to 200,000 per cm, and no gap is given where it ends well below the cells' lowest transitions. The index is at 633 nm, from ε∞ in a finite field, with that spectrum's dispersion.", "check_against_measurements": {"summary": "Against measurements on dense films and bulk glasses of oxides and oxynitrides, this method's mean error, and its root-mean-square error in a change, were: density 1% low and 5% (45 cases); Young's modulus 18% low and 21% (29 cases); index 1% high and 3% (34 cases); dielectric constant κ 3% low and 37% (76 cases); Tauc gap 13% low and 23% (31 cases, and 1 with no value). Over amorphous materials of all sorts, they were 1% high and 2% for 50 bond lengths, and 1% high and 13% for 53 coordination numbers. No formation energy or thermal conductivity was compared.", "properties": {"density": {"bar": "met", "least_change_taken_as_resolved": "12%"}, "Young's modulus": {"bar": "missed, with an error in a change of 21% (23% among films), against a bar of 11% and 64% for predicting no change", "least_change_taken_as_resolved": "26%"}, "refractive index": {"bar": "missed, with an error in a change of 4.1% among films, against a bar of 3.5% and 19% for predicting no change", "least_change_taken_as_resolved": "7%"}, "dielectric constant κ": {"bar": "missed, with an error in a change of 37% (45% among films), against a bar of 15% and 90% for predicting no change", "least_change_taken_as_resolved": "57%"}, "Tauc gap": {"bar": "missed, with an error in a change of 23%, against a bar of 9% and 39% for predicting no change", "least_change_taken_as_resolved": "26%"}, "mean bond length": {"bar": "missed, with an error in a change of 2.7% among films, against a bar of 2% and 22% for predicting no change", "least_change_taken_as_resolved": "4%"}, "mean coordination number": {"bar": "missed, with an error in a change of 13% (15% among films), against a bar of 10% and 69% for predicting no change", "least_change_taken_as_resolved": "17%"}}}, "atoms_in_the_cell": {"Al": 21, "Hf": 18, "N": 9, "O": 54}, "density_g_per_cm3": 6.46, "youngs_modulus_gpa": 147.706, "mean_coordination": 5.179, "mean_bond_length_angstrom": 1.969, "formation_energy_ev_per_atom": -3.144, "bulk_modulus_gpa": 137.008, "shear_modulus_gpa": 55.936, "failures": [], "structure_from_the_learned_potential": {"cubic_cell_side_angstrom": 10.732, "positions_angstrom": {"Al": [[8.617, 1.63, 0.104], [0.318, 4.451, 2.81], [0.524, 10.075, 6.14], [0.328, 0.39, 9.21], [6.222, 10.62, 1.203], [4.135, 7.038, 9.986], [8.378, 9.266, 9.671], [0.497, 4.579, 6.09], [5.366, 4.385, 3.605], [3.012, 4.999, 7.679], [8.552, 10.037, 5.305], [5.877, 2.708, 1.105], [2.26, 1.763, 4.876], [6.773, 7.3, 8.049], [6.269, 5.176, 0.582], [3.988, 6.767, 2.028], [2.958, 3.688, 2.05], [2.854, 0.351, 7.637], [2.571, 5.85, 4.258], [3.705, 1.133, 2.101], [8.313, 3.821, 2.399]], "Hf": [[7.043, 1.243, 3.792], [10.028, 7.017, 4.652], [6.073, 7.523, 4.597], [5.356, 10.05, 9.212], [2.295, 9.645, 0.878], [7.595, 3.95, 8.865], [9.414, 6.662, 0.87], [7.844, 0.813, 7.679], [4.188, 2.897, 9.421], [2.421, 9.203, 3.991], [0.476, 1.974, 1.287], [3.642, 7.873, 6.743], [9.39, 9.684, 2.233], [9.618, 6.215, 8.333], [9.946, 2.119, 4.925], [7.664, 4.557, 5.729], [0.783, 4.271, 9.829], [5.324, 2.055, 6.38]], "N": [[6.489, 4.14, 2.114], [3.714, 5.023, 3.021], [6.871, 0.653, 5.7], [8.2, 2.959, 4.044], [0.008, 6.186, 10.178], [6.012, 3.714, 10.15], [1.302, 3.959, 1.278], [7.589, 5.622, 7.627], [0.778, 5.413, 4.32]], "O": [[2.597, 7.343, 3.224], [3.447, 1.161, 6.118], [0.063, 2.676, 3.181], [4.572, 10.483, 0.369], [5.66, 7.513, 6.693], [5.5, 2.851, 4.577], [9.494, 5.167, 2.362], [9.598, 4.274, 8.922], [3.399, 6.599, 8.44], [9.509, 0.54, 6.377], [2.935, 2.283, 3.311], [9.138, 3.024, 1.02], [9.675, 7.745, 2.771], [3.251, 7.856, 0.586], [10.037, 8.959, 5.471], [9.595, 3.811, 6.065], [0.931, 9.463, 2.375], [6.992, 1.439, 0.658], [8.307, 2.058, 9.176], [5.461, 1.24, 2.429], [4.724, 5.955, 0.507], [5.693, 1.186, 8.319], [7.373, 10.198, 2.464], [6.935, 9.804, 10.53], [7.79, 5.853, 0.042], [9.736, 0.529, 0.978], [5.495, 7.33, 2.733], [1.89, 8.821, 5.993], [7.544, 8.748, 4.796], [3.051, 5.95, 5.994], [9.381, 10.565, 9.004], [0.39, 2.085, 9.94], [8.415, 7.79, 8.709], [10.511, 6.341, 6.579], [9.143, 8.651, 0.467], [4.055, 2.713, 0.971], [3.785, 9.587, 7.907], [1.105, 0.18, 7.596], [1.127, 2.881, 5.58], [3.496, 10.22, 2.755], [2.834, 4.304, 9.565], [1.279, 4.571, 7.709], [7.092, 9.753, 8.068], [3.196, 1.251, 9.057], [2.157, 0.969, 1.182], [4.232, 8.533, 4.904], [7.106, 2.986, 7.086], [8.332, 6.179, 4.775], [5.54, 7.88, 9.292], [4.252, 3.625, 7.47], [1.235, 0.292, 4.758], [1.193, 9.901, 10.091], [9.106, 0.351, 3.906], [5.972, 5.423, 4.88]]}}, "structure_relaxed_by_dft": {"cubic_cell_side_angstrom": 10.703, "positions_angstrom": {"Al": [[8.688, 1.488, 10.664], [0.318, 4.488, 2.79], [0.541, 10.061, 6.122], [0.324, 0.389, 9.241], [6.199, 10.564, 1.214], [4.131, 7.01, 9.944], [8.263, 9.259, 9.72], [0.51, 4.606, 6.054], [5.352, 4.312, 3.571], [3.0, 4.991, 7.651], [8.49, 10.047, 5.348], [5.919, 2.625, 1.018], [2.265, 1.773, 4.832], [6.789, 7.278, 8.022], [6.243, 5.12, 0.572], [4.013, 6.738, 2.014], [2.962, 3.657, 2.014], [2.814, 0.334, 7.624], [2.572, 5.84, 4.23], [3.719, 1.1, 1.988], [8.309, 3.744, 2.365]], "Hf": [[7.015, 1.243, 3.796], [9.938, 7.053, 4.662], [6.168, 7.422, 4.568], [5.31, 10.026, 9.223], [2.242, 9.594, 0.894], [7.6, 4.046, 8.891], [9.365, 6.648, 0.865], [7.775, 0.922, 7.668], [4.167, 2.863, 9.375], [2.464, 9.156, 3.98], [0.447, 1.979, 1.328], [3.694, 7.856, 6.712], [9.353, 9.635, 2.307], [9.644, 6.26, 8.319], [9.953, 2.115, 4.938], [7.66, 4.513, 5.702], [0.786, 4.28, 9.814], [5.265, 2.063, 6.362]], "N": [[6.485, 4.065, 2.085], [3.713, 4.991, 2.997], [6.838, 0.632, 5.711], [8.186, 2.952, 4.056], [0.036, 6.22, 10.176], [5.982, 3.681, 10.099], [1.299, 3.968, 1.263], [7.63, 5.656, 7.575], [0.756, 5.457, 4.297]], "O": [[2.639, 7.318, 3.181], [3.407, 1.135, 6.099], [0.05, 2.726, 3.19], [4.505, 10.542, 0.382], [5.727, 7.538, 6.638], [5.465, 2.76, 4.523], [9.442, 5.119, 2.297], [9.62, 4.33, 8.891], [3.388, 6.586, 8.397], [9.45, 0.561, 6.45], [2.937, 2.247, 3.252], [9.09, 2.908, 0.99], [9.708, 7.669, 2.747], [3.29, 7.859, 0.575], [10.012, 8.966, 5.498], [9.59, 3.814, 6.056], [0.941, 9.401, 2.439], [6.992, 1.316, 0.465], [8.306, 2.194, 9.087], [5.49, 1.245, 2.345], [4.719, 5.929, 0.495], [5.594, 1.203, 8.297], [7.359, 10.212, 2.48], [6.766, 9.546, 10.608], [7.77, 5.759, 10.655], [9.755, 0.491, 1.108], [5.547, 7.252, 2.718], [1.934, 8.845, 5.974], [7.637, 8.705, 4.688], [3.055, 5.943, 5.965], [9.247, 0.013, 9.308], [0.331, 2.071, 9.944], [8.418, 7.829, 8.695], [10.481, 6.364, 6.539], [9.059, 8.634, 0.524], [4.053, 2.682, 0.919], [3.77, 9.559, 7.906], [1.054, 0.151, 7.615], [1.167, 2.924, 5.55], [3.511, 10.199, 2.744], [2.835, 4.299, 9.518], [1.26, 4.608, 7.685], [7.103, 9.825, 8.185], [3.09, 1.255, 9.042], [2.113, 0.937, 1.159], [4.27, 8.452, 4.86], [7.021, 3.031, 7.076], [8.23, 6.177, 4.721], [5.512, 7.837, 9.198], [4.21, 3.614, 7.411], [1.168, 0.358, 4.754], [1.127, 9.798, 10.069], [9.078, 0.374, 3.96], [5.934, 5.325, 4.879]]}}, "run_times": ["melt and quench on the learned potential PET-MAD-S 1.6 (with VASP's single points, to correct its pressure), 6 runs (97 to 102 atoms): 4,906 to 5,491 s each on 4 vCPUs (AMD EPYC).", "r²SCAN+rVV10 relaxation in VASP, 6 runs (97 to 102 atoms): 179 to 597 s each on 16 vCPUs (AMD EPYC, Intel Xeon).", "r²SCAN response to a field in VASP, 4 runs (97 to 102 atoms): 726 to 1,100 s each on 16 vCPUs (AMD EPYC, Intel Xeon).", "r²SCAN+rVV10 force constants in VASP, 4 runs (97 to 102 atoms): 392 to 576 s each on 16 vCPUs (AMD EPYC).", "r²SCAN+rVV10 elastic constants in VASP, 6 runs (97 to 102 atoms): 635 to 1,120 s each on 16 vCPUs (AMD EPYC).", "HSE06 levels in VASP, 4 runs (97 to 102 atoms): 131 to 194 s each on 16 vCPUs (AMD EPYC, Intel Xeon).", "r²SCAN optical spectrum in VASP, 4 runs (97 to 102 atoms): 330 to 740 s each on 16 vCPUs (AMD EPYC, Intel Xeon)."]}